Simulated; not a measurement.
{"formula": "(H3O)BePO4", "space_group": "Pna2_1", "property": "electric field gradients and quadrupole couplings", "method": {"name": "r²SCAN", "program": "dft", "known_error": "In our tests on 74 crystals, 83 quadrupole couplings of various elements lay typically 10% from the measured ones, and within 25% four times in five, though small ones can be far off."}, "notes": ["The gradients are for atoms at rest. Vzz is the tensor's principal value of largest size. A coupling is the size of eQVzz/h, for the isotope's tabulated quadrupole moment Q (Stone, IAEA, INDC(NDS)-0833, 2021). A site's number counts its element's sites in the structure's order.", "Our tests had no ²H. Where water or a CH₃, NH₃ or NH₄ group turns, a measured coupling is an average, and can be far smaller.", "The remaining notes are on the crystal's structure and ground state.", "The gap in r²SCAN is typically 20 to 30% too narrow, by our tests."], "caution": "Some of these results are doubtful; see the notes after them.", "structure": {"cell": {"a": 8.228, "b": 8.583, "c": 4.915}, "sites": [["Be", "4a", 0.1719, 0.108, 0], ["H", "4a", 0.0479, 0.307, 0.3387], ["H", "4a", 0.0902, 0.6388, 0.0808], ["H", "4a", 0.1159, 0.3922, 0.6167], ["P", "4a", 0.1983, 0.9335, 0.5091], ["O", "4a", 0.0186, 0.9089, 0.5183], ["O", "4a", 0.0226, 0.3213, 0.5331], ["O", "4a", 0.208, 0.2863, 0.0892], ["O", "4a", 0.2431, 0.4835, 0.7201], ["O", "4a", 0.2477, 0.5657, 0.2049]], "relaxed_in": "r²SCAN", "starting_structure": "a calculated one from the Open Quantum Materials Database"}, "values": {"sites": {"Be": {"Vzz_1e21_V_per_m2": 0.073, "asymmetry": 0.23, "isotope": "9Be", "quadrupole_coupling_size_MHz": 0.093, "highest_NQR_line_MHz": 0.047}, "H1": {"Vzz_1e21_V_per_m2": 3.25, "asymmetry": 0.09, "isotope": "2H", "quadrupole_coupling_size_MHz": 0.225, "highest_NQR_line_MHz": 0.173}, "H2": {"Vzz_1e21_V_per_m2": 2.17, "asymmetry": 0.13, "isotope": "2H", "quadrupole_coupling_size_MHz": 0.15, "highest_NQR_line_MHz": 0.117}, "H3": {"Vzz_1e21_V_per_m2": 1.26, "asymmetry": 0.27, "isotope": "2H", "quadrupole_coupling_size_MHz": 0.087, "highest_NQR_line_MHz": 0.071}, "P": {"Vzz_1e21_V_per_m2": -1.36, "asymmetry": 0.84}, "O1": {"Vzz_1e21_V_per_m2": 10.4, "asymmetry": 0.07, "Vzz_axis": "along its bonds to Be and P", "isotope": "17O", "quadrupole_coupling_size_MHz": 6.41, "highest_NQR_line_MHz": 1.92}, "O2": {"Vzz_1e21_V_per_m2": -14.0, "asymmetry": 0.32, "Vzz_axis": "at 77° to the line to its nearest atom, an H", "isotope": "17O", "quadrupole_coupling_size_MHz": 8.69, "highest_NQR_line_MHz": 2.56}, "O3": {"Vzz_1e21_V_per_m2": 9.57, "asymmetry": 0.26, "Vzz_axis": "towards a neighbouring P", "isotope": "17O", "quadrupole_coupling_size_MHz": 5.93, "highest_NQR_line_MHz": 1.75}, "O4": {"Vzz_1e21_V_per_m2": 9.02, "asymmetry": 0.67, "Vzz_axis": "towards a neighbouring P", "isotope": "17O", "quadrupole_coupling_size_MHz": 5.59, "highest_NQR_line_MHz": 1.56}, "O5": {"Vzz_1e21_V_per_m2": 9.02, "asymmetry": 0.68, "Vzz_axis": "towards a neighbouring P", "isotope": "17O", "quadrupole_coupling_size_MHz": 5.58, "highest_NQR_line_MHz": 1.56}}}, "ground_state": {"method": "r²SCAN", "program": "dft", "energy_above_hull_meV_per_atom": 12, "magnetic_order": "none"}, "notes_on_the_results": {"notes": ["By Löwdin's projections, O1's p orbital along the axis of Vzz holds 1.54 electrons, and the two across it 1.79 each on average; O2's p orbital along the axis of Vzz holds 1.91 electrons, and the two across it 1.52 each on average; O3's p orbital along the axis of Vzz holds 1.53 electrons, and the two across it 1.79 each on average. These counts move charge from anions to cations, so they compare only between sites with like neighbours, and to about 0.03 electron. In our tests such counts followed large changes of a gradient, but not always those of about 10%.", "Where the asymmetry is near 1, Vzz's sign and axis say little."]}, "run_times": {"this_property": ["r²SCAN single point with electric field gradients (40 atoms, 128 k-points): 18 s on 16 vCPUs (Intel Xeon).", "r²SCAN single point (40 atoms, 128 k-points): 25 s on 16 vCPUs (Intel Xeon).", "Together these used 11 vCPU-minutes."]}}